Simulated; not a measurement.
{"material": "amorphous Ta₄₁Hf₃₃Ge₂₆ oxide", "nominal_atomic_percent": {"Ge": 8.11, "Hf": 10.3, "O": 68.8, "Ta": 12.79}, "how_its_cells_were_made": "The learned potential PET-MAD-S 1.6 cooled 6 melts of about 99 atoms (starting temperature 4300 to 4500 K) at 94 to 98 K/ps, with its pressure corrected to DFT's, to 45% of their starting temperature, and then to 300 K in a few ps. VASP, in r²SCAN+rVV10 without spin, then relaxed each glass's atoms and volume at 0 K. Springs kept the hot anions from pairing. So fast a quench leaves more disorder than a real glass has, and the composition may really crystallise or unmix.", "cells": 6, "density": {"method": "The volume that VASP's r²SCAN+rVV10 gave after the learned potential's quench.", "known_error": "It was 4% from the measured density (root mean square) in 45 oxide glasses and dense films.", "g_per_cm3": 7.12}, "thermal_conductivity": {"method": "Calculated by the harmonic theory of Allen and Feldman, in r²SCAN+rVV10 without spin, by our plane-wave PAW DFT code. That relaxed each cell's atoms again at its volume, to 0.003 eV/Å, and found its force constants by perturbation theory, at 500 eV and Γ. They were interpolated to 4×4×4 wavevectors, with the long-ranged forces of the Born charges. A mode's diffusivity sums its couplings to the others by the heat flux, and we gave that sum's delta function a Gaussian's standard deviation of 1.1 to 1.2 meV, which is four spacings of the lower half of the modes. The modes have Bose–Einstein statistics, and the structure is frozen at every temperature. Anharmonicity, the long free paths of sound waves, any electrons' heat and a film's interfaces are left out.", "known_error": "It usually reads low, and it failed its check on films. For about 55 bulk oxide glasses at room temperature, it gave a median 0.8 of the measured value, and 0.65 to 1.1 for eight in ten. About a quarter of those were measured as diffusivities, which we multiplied by our own heat capacities. For 19 oxide and nitride films the median was 0.8 too, but that range was 0.5 to 1.6, and it predicted the changes between one laboratory's films no better than assuming none. In–Zn and In–Ga–Zn oxides read 0.45 to 0.75, and no oxide of Hf or Zr could be checked. Other temperatures are nearly unchecked, and the cold values can be much lower still, as Si₃N₄'s was at 100 K.", "numerical_tests": "In tests on three to fourteen oxide cells each, other k-points, a higher cutoff or HSE06 moved the value at 300 K by under 2%. Twice the atoms moved Al₂O₃'s by 2%, and SiO₂'s by −1 ± 8%. VASP's force constants, with our own sum, agreed within 3% in two cells.", "cautions": ["Some of these results are doubtful; see the notes after them."], "at_300_k_w_per_m_k": 0.646, "its_standard_error_over_the_cells": 0.03, "by_cell_at_300_k_w_per_m_k": {"1": 0.611, "2": 0.556, "3": 0.672, "4": 0.669, "5": 0.748, "6": 0.62}, "thermal_diffusivity_at_300_k_mm2_per_s": 0.29, "by_temperature_w_per_m_k": {"100 K": 0.339, "150 K": 0.453, "200 K": 0.537, "250 K": 0.599, "300 K": 0.646, "400 K": 0.708, "500 K": 0.745, "600 K": 0.767}, "notes_on_the_results": {"cautions": ["In cell 5, some interpolated modes away from Γ are imaginary, and are left out.", "In cell 5, halving or doubling the Gaussian changes the value at 100 K by 10%."]}}, "minimum_thermal_conductivity": {"method": "Cahill and Pohl's formula, for comparison, with the speeds of sound from Voigt's averages of VASP's r²SCAN+rVV10 elastic constants. For those a learned potential proposed how the ions follow a strain.", "known_error": "For about 75 oxides and nitrides, the value at 300 K was a median 1.0 times the measured one, and 0.7 to 1.6 for eight in ten. Such cells' Young's moduli average about a fifth under the measured ones, so the speeds are probably a tenth low.", "longitudinal_and_transverse_speeds_km_per_s": [3.98, 2.24], "at_300_k_w_per_m_k": 0.77, "at_high_temperature_w_per_m_k": 0.83}, "thermodynamics": {"method": "Our harmonic sums over the same r²SCAN+rVV10 modes of our DFT code, at constant volume.", "known_error": "They weren't checked against measurements. They leave out anharmonicity, expansion, the glass transition and the configurational entropy.", "heat_capacity_j_per_g_k": {"100 K": 0.135, "150 K": 0.198, "200 K": 0.247, "250 K": 0.284, "300 K": 0.313, "400 K": 0.351, "500 K": 0.374, "600 K": 0.388}, "vibrational_entropy_at_300_k_j_per_k_and_mole_of_atoms": 19.9, "zero_point_energy_mev_per_atom": 72.6}, "vibrations": {"method": "Our sums over the same harmonic r²SCAN+rVV10 modes and Allen–Feldman diffusivities of our DFT code, with the cells pooled. A participation ratio is 1 where all atoms share a mode's energy equally.", "known_error": "They weren't checked against measurements. In four cells of various glasses, VASP's wavenumbers agreed within about 5 cm⁻¹ (root mean square). So small a cell describes the lowest band poorly, and overstates a localised mode's participation ratio.", "columns": ["per cent of the modes", "their mean diffusivity in mm²/s", "per cent of the conductivity at 300 K", "their mean participation ratio at Γ", "per cent of the infrared intensity at Γ, by the Born charges of every cell"], "by_wavenumber_per_cm": {"0 to 100": [10.5, 0.497, 24.4, 0.25, 0.6], "100 to 200": [18.1, 0.317, 25.9, 0.34, 3.6], "200 to 300": [16.3, 0.247, 16.8, 0.37, 10.8], "300 to 400": [12.6, 0.248, 11.8, 0.32, 14.8], "400 to 500": [11.8, 0.204, 7.9, 0.25, 14.2], "500 to 600": [8.4, 0.2, 4.6, 0.19, 15.6], "600 to 700": [6.6, 0.226, 3.3, 0.17, 15.0], "700 to 800": [6.6, 0.242, 2.8, 0.18, 14.2], "800 to 900": [5.1, 0.271, 1.9, 0.17, 7.4], "900 to 1000": [3.6, 0.145, 0.6, 0.09, 3.4], "1000 to 1100": [0.3, 0.031, 0.0, 0.03, 0.4]}}, "dielectric_response": {"method": "Perturbation theory in r²SCAN+rVV10 by our DFT code, on a shifted 2×2×2 mesh, with the ions' part from the harmonic modes at Γ. One soft mode can dominate that part in a cell, so these are medians over every cell.", "known_error": "These weren't themselves checked against measurements. In 356 oxide cells both constants were a median 2% above those of a method in VASP, whose static constant erred by about 25% against measured oxides. That one was 1.6 to 1.8 times too high for five of nine films with much La or Zr, and only 0.4 to 0.6 of the four highest measured constants, those of Nb₂O₅, SrTa₂O₆, LaLuO₃ and a bismuth borate.", "electronic_dielectric_constant": 3.78, "static_dielectric_constant": 13.8, "mean_born_charges_e": {"Ge": 3.71, "Hf": 4.98, "O": -2.24, "Ta": 5.65}}, "run_times": ["r²SCAN+rVV10 relaxation, perturbation theory with a field and Allen–Feldman sums in our DFT code, 6 runs (96 to 103 atoms): 634 to 740 s each on 16 vCPUs (AMD EPYC)."]}